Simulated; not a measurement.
{"formula": "OsSi2", "space_group": "Cmce", "property": "orbital make-up of the electronic states", "method": {"name": "r²SCAN, with Löwdin's projections of the states", "program": "our DFT code", "known_error": "In our tests on 61 crystals, our DFT code and VASP agreed within 0.05 eV on a centre and 1 point on a share nine times in ten, but another choice of orbitals often changes a share by 10 to 60% of itself, and typically moves a centre by 0.1 eV, or by 0.3 for an early metal's d and 0.7 for a metal's p."}, "notes": ["Our DFT code projects the states on free atoms' orbitals, made orthogonal by Löwdin's method, and our own script averages over energy, so counts and shares are approximate.", "A shell's centre is the mean energy of the middle 80% of its filled states, over all its element's atoms, and its marks are the means around their 10% and 90% points. Its count includes its share of the bonds, so a formally empty shell has one too.", "Energies are from the valence-band top, and states are counted down to −12 eV, or −17 for Si 3p. A shell may have gaps between its marks, so its centre is a mean and needn't be a level. Weight in a distant band can pull a mark far out, and the centre too.", "The shares of the highest filled and the lowest empty state are means over any states that are degenerate with them. Those within 0.3 eV can differ, since a flatter band nearby can outweigh that state.", "These states are calculated without spin–orbit coupling, which would split Os 5d.", "The remaining notes are on the crystal's structure and ground state.", "In an intermetallic compound, boride, carbide or silicide of a transition metal, the gap in r²SCAN can be too wide as well as too narrow."], "caution": "Some of these results are doubtful; see the notes after them.", "values": {"filled_shells": {"Os 5d": {"electrons_per_atom": 7.3, "centre_eV": -3.3, "lower_mark_eV": -6.9, "upper_mark_eV": -1.0}, "Si 3p": {"electrons_per_atom": 2.7, "centre_eV": -4.92, "lower_mark_eV": -9.9, "upper_mark_eV": -1.3}}, "shares_within_0.3_eV_of_the_valence_band_top_percent": {"Si 3p": 43, "Os 5d": 41, "the rest": 16}, "shares_within_0.3_eV_of_the_conduction_band_bottom_percent": {"Si 3p": 27, "Os 5d": 23, "the rest": 51}, "shares_of_the_highest_filled_state_percent": {"Os 5d": 46, "Si 3p": 38, "the rest": 16}, "shares_of_the_lowest_empty_state_percent": {"Os 5d": 19, "Si 3p": 1, "the rest": 80}}, "structure": {"cell": {"a": 10.17, "b": 8.108, "c": 8.222}, "sites": [["Os", "8d", 0.2155, 0, 0], ["Os", "8f", 0, 0.189, 0.1828], ["Si", "16g", 0.127, 0.0519, 0.7247], ["Si", "16g", 0.1279, 0.2225, 0.4423]], "relaxed_in": "r²SCAN", "starting_structure": "a calculated one from the Materials Project"}, "ground_state": {"method": "r²SCAN", "program": "our DFT code", "energy_above_hull_meV_per_atom": 0, "magnetic_order": "none"}, "notes_on_the_results": {"notes": ["The rest of the states lies in shells that aren't named, such as most elements' outer s, or in no orbital, as between the atoms. At the conduction-band bottom it is so large that the named shells are a poor description. Most metals' empty p shells aren't projected on, so their neighbours' counts and shares take in part of that weight."]}, "run_times": {"this_property": ["Our DFT code, r²SCAN single point with density of states (24 atoms, 48 k-points, 567-point k-mesh for the density of states): 28 s on 16 vCPUs (AMD EPYC)."]}}